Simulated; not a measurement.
{"formula": "NbRhIr4", "space_group": "Cmmm", "property": "plasma frequency and Fermi velocity", "method": {"name": "r²SCAN", "program": "The DFT code and BoltzTraP2 26.3.1", "known_error": "In our tests on 28 metals, its plasma frequencies missed the measured ones by 13% in the median and were mostly too high, most of all in the magnets Fe and FeSn, at 1.7 and 2.6 times the measured."}, "notes": ["BoltzTraP2 interpolated the bands from 2508 irreducible k-points. The sums over the Fermi surface are at 300 K, without spin–orbit coupling. The plasma frequency is Drude's, unscreened. All electrons are taken to have one mean free path λ, which isn't calculated. Correlations that make electrons heavier are left out."], "values": {"plasma_frequency_eV": 5.46, "rms_fermi_velocity_1e5_m_per_s": 5.27, "resistivity_times_mean_free_path_1e-16_ohm_m2": 9.46, "lowest_plasma_frequency_eV": 4.17, "highest_plasma_frequency_eV": 6.38, "resistivity_times_mean_free_path_along_best_axis_1e-16_ohm_m2": 7.15, "resistivity_times_mean_free_path_along_worst_axis_1e-16_ohm_m2": 14.8}, "structure": {"cell": {"a": 3.87, "b": 11.649, "c": 3.881}, "sites": [["Nb", "2a", 0, 0, 0], ["Rh", "2c", 0.5, 0, 0.5], ["Ir", "4i", 0, 0.3377, 0], ["Ir", "4j", 0, 0.17, 0.5]], "relaxed_in": "r²SCAN", "starting_structure": "a calculated one from the Alexandria database"}, "ground_state": {"method": "r²SCAN", "program": "dft", "energy_above_hull_meV_per_atom": 64, "magnetic_order": "none"}, "notes_on_the_results": {"notes": ["The plasma frequency is 6.38 eV along c, 5.59 along a and 4.17 along b, with a root mean square of 5.46. On their own k-mesh, these sums have 0.60 states per eV and atom at the Fermi level.", "The resistivity times λ is 7.15 × 10⁻¹⁶ Ω m² along c, 9.12 along a and 14.8 along b, with a harmonic mean of 9.46."]}, "run_times": {"this_property": ["r²SCAN single point with band energies, 4 runs (6 atoms, 480 k-points): from 19 s (bands at 149 k-points) to 38 s (bands at 320 k-points) on 4 vCPUs (Intel Xeon), summing to 2.0 min.", "r²SCAN single point with band energies, 4 runs (6 atoms, 480 k-points): from 7 s (bands at 375 k-points) to 16 s (bands at 1,254 k-points) on 16 vCPUs, summing to 38 s.", "BoltzTraP2, band interpolation and Boltzmann transport, 4 runs (6 atoms, 7 bands): from 5 s (149 irreducible k-points) to 40 s (2,508 irreducible k-points) on 4 vCPUs (AMD EPYC), summing to 64 s.", "Together these used 22 vCPU-minutes."]}}